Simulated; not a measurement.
{"formula": "Ir5CuGa4", "space_group": "P4/mmm", "property": "Bader charges", "method": {"name": "r²SCAN, with Bader's analysis of the density", "program": "our DFT code", "known_error": "In our tests on over 100 crystals, our DFT code's and VASP's mean charges of an element differed by 0.01 e in the median, and by about 0.3 e at most, in perchlorates, where our DFT code's match a calculation with all the electrons."}, "notes": ["Sites are numbered by element in the order of the structure's list, and are given only where an element's atoms differ by 0.05 e or more.", "A Bader charge is not an oxidation state: in a salt it's usually smaller, and in an alloy it also counts how the atoms share the space.", "Our own script averages the atoms' charges, and gives any maximum of the density on a bond between two like atoms of a non-metal or metalloid to those atoms.", "Electrons between the atoms, as in an electride, count as an atom's unless the density has a maximum there.", "The values leave out spin–orbit coupling."], "structure": {"cell": {"a": 3.018, "c": 14.966}, "sites": [["Ir", "1a", 0, 0, 0], ["Ir", "2g", 0, 0, 0.2], ["Ir", "2g", 0, 0, 0.3997], ["Cu", "1d", 0.5, 0.5, 0.5], ["Ga", "2h", 0.5, 0.5, 0.1022], ["Ga", "2h", 0.5, 0.5, 0.3078]], "relaxed_in": "r²SCAN", "starting_structure": "a calculated one from the Alexandria database"}, "values": {"mean_charges_e": {"Ir": -0.79, "Cu": 0.33, "Ga": 0.9}, "charges_of_unlike_sites_e": {"Ir1": -0.87, "Ir2": -0.86, "Ir3": -0.68}, "mean_basin_volumes_Å3": {"Ir": 17.6, "Cu": 9.8, "Ga": 9.6}}, "ground_state": {"method": "r²SCAN", "program": "our DFT code", "energy_above_hull_meV_per_atom": 36, "magnetic_order": "none"}, "run_times": {"this_property": ["Our DFT code, r²SCAN single point with Bader charges (10 atoms, 676 k-points): 26 s on 4 vCPUs (AMD EPYC)."]}}